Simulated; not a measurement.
{"formula": "Na6CoS4", "space_group": "P6_3mc", "property": "shifts of the vibrations at Γ with pressure", "method": {"name": "harmonic modes at Γ, from force constants by displacements in r²SCAN, in cells with 2% less and more volume, with the shape and atoms relaxed, in the same magnetic order", "program": "The DFT code, with our own scripts for the modes and their slopes", "known_error": "We haven't tested a magnet's slopes against measurement, but in 14 insulators without moments, half of 62 measured slopes, all under 10 cm⁻¹ per GPa, were met within 0.4."}, "notes": ["A Grüneisen parameter is −d ln ν/d ln V, and a slope is that times the frequency over the bulk modulus, both at zero pressure and 0 K.", "In our tests, two codes' Grüneisen parameters differed by up to 0.15 for lines above 170 cm⁻¹, and mostly by up to 0.4 for those from 90 to 150, and none under 90 was compared. For a line near 90 cm⁻¹ that pressure softens fast, they were −5.9 and −4.4.", "Polar modes are taken at their transverse frequencies.", "The magnetic order lowers the symmetry, and so splits some lines. Their means are given.", "The remaining notes are on the crystal's structure and ground state.", "r²SCAN can choose the wrong magnetic order, or give one to a crystal that really has none."], "caution": "The crystal's structure or ground state is in some doubt; see the notes after the results.", "structure": {"cell": {"a": 8.859, "c": 6.85}, "sites": [["Na", "6c", 0.1472, 0.8528, 0], ["Na", "6c", 0.4696, 0.5304, 0.3273], ["Co", "2b", "1/3", "2/3", 0.7115], ["S", "2b", "1/3", "2/3", 0.0507], ["S", "6c", 0.1893, 0.8107, 0.6044]], "relaxed_in": "r²SCAN", "starting_structure": "a measured one from the Crystallography Open Database"}, "values": {"highest_mode_slope_cm-1_per_GPa": 8.7, "highest_mode_gruneisen_parameter": 0.98, "least_gruneisen_parameter_of_modes_from_50_cm-1": 0.2, "modes": [{"frequency_cm-1": 79, "symmetry": "E2", "allowed_in": "Raman", "gruneisen_parameter": 0.2, "slope_cm-1_per_GPa": 0.6, "kinetic_energy_and_motion": "Na 52%, S 43%"}, {"frequency_cm-1": 96, "symmetry": "B1", "allowed_in": "neither Raman nor infrared", "gruneisen_parameter": 0.4, "slope_cm-1_per_GPa": 1.1, "kinetic_energy_and_motion": "Co 47%, S 32%, Na 22%; shifts CoS₄ groups"}, {"frequency_cm-1": 99, "symmetry": "E2", "allowed_in": "Raman", "gruneisen_parameter": 0.8, "slope_cm-1_per_GPa": 2.3, "kinetic_energy_and_motion": "S 35%, Co 35%, Na 30%"}, {"frequency_cm-1": 101, "symmetry": "A2", "allowed_in": "neither Raman nor infrared", "gruneisen_parameter": 1.5, "slope_cm-1_per_GPa": 4.2, "kinetic_energy_and_motion": "S 69%, Na 31%; turns CoS₄ groups"}, {"frequency_cm-1": 106, "symmetry": "E2", "allowed_in": "Raman", "gruneisen_parameter": 1.1, "slope_cm-1_per_GPa": 3.5, "kinetic_energy_and_motion": "Na 79%"}, {"frequency_cm-1": 107, "symmetry": "E1", "allowed_in": "Raman and infrared", "gruneisen_parameter": 0.3, "slope_cm-1_per_GPa": 1.0, "kinetic_energy_and_motion": "Na 71%, S 28%"}, {"frequency_cm-1": 112, "symmetry": "E1", "allowed_in": "Raman and infrared", "gruneisen_parameter": 0.9, "slope_cm-1_per_GPa": 3.1, "kinetic_energy_and_motion": "Na 69%, S 16%"}, {"frequency_cm-1": 121, "symmetry": "B2", "allowed_in": "neither Raman nor infrared", "gruneisen_parameter": 2.6, "slope_cm-1_per_GPa": 9.1, "kinetic_energy_and_motion": "Na 85%, S 15%"}, {"frequency_cm-1": 129, "symmetry": "E2", "allowed_in": "Raman", "gruneisen_parameter": 1.9, "slope_cm-1_per_GPa": 6.9, "kinetic_energy_and_motion": "Na 95%"}, {"frequency_cm-1": 134, "symmetry": "A1", "allowed_in": "Raman and infrared", "gruneisen_parameter": 0.8, "slope_cm-1_per_GPa": 3.0, "kinetic_energy_and_motion": "Na 66%, Co 29%"}, {"frequency_cm-1": 137, "symmetry": "B1", "allowed_in": "neither Raman nor infrared", "gruneisen_parameter": 1.1, "slope_cm-1_per_GPa": 4.5, "kinetic_energy_and_motion": "Na 86%"}, {"frequency_cm-1": 138, "symmetry": "E2", "allowed_in": "Raman", "gruneisen_parameter": 1.5, "slope_cm-1_per_GPa": 6.1, "kinetic_energy_and_motion": "Na 94%"}, {"frequency_cm-1": 139, "symmetry": "A2", "allowed_in": "neither Raman nor infrared", "gruneisen_parameter": 1.7, "slope_cm-1_per_GPa": 7.0, "kinetic_energy_and_motion": "Na 97%"}, {"frequency_cm-1": 147, "symmetry": "B2", "allowed_in": "neither Raman nor infrared", "gruneisen_parameter": 0.4, "slope_cm-1_per_GPa": 1.8, "kinetic_energy_and_motion": "S 60%, Na 40%; turns CoS₄ groups"}, {"frequency_cm-1": 151, "symmetry": "B1", "allowed_in": "neither Raman nor infrared", "gruneisen_parameter": 0.6, "slope_cm-1_per_GPa": 2.6, "kinetic_energy_and_motion": "Na 81%"}, {"frequency_cm-1": 151, "symmetry": "A1", "allowed_in": "Raman and infrared", "gruneisen_parameter": 1.6, "slope_cm-1_per_GPa": 7.2, "kinetic_energy_and_motion": "Na 85%"}, {"frequency_cm-1": 155, "symmetry": "E1", "allowed_in": "Raman and infrared", "gruneisen_parameter": 1.6, "slope_cm-1_per_GPa": 7.4, "kinetic_energy_and_motion": "Na 66%, Co 24%"}, {"frequency_cm-1": 158, "symmetry": "E1", "allowed_in": "Raman and infrared", "gruneisen_parameter": 1.4, "slope_cm-1_per_GPa": 6.2, "kinetic_energy_and_motion": "Na 91%"}, {"frequency_cm-1": 161, "symmetry": "E2", "allowed_in": "Raman", "gruneisen_parameter": 0.7, "slope_cm-1_per_GPa": 3.3, "kinetic_energy_and_motion": "S 59%, Na 35%"}, {"frequency_cm-1": 165, "symmetry": "A1", "allowed_in": "Raman and infrared", "gruneisen_parameter": 1.1, "slope_cm-1_per_GPa": 5.2, "kinetic_energy_and_motion": "Na 95%"}, {"frequency_cm-1": 168, "symmetry": "E1", "allowed_in": "Raman and infrared", "gruneisen_parameter": 1.3, "slope_cm-1_per_GPa": 6.3, "kinetic_energy_and_motion": "S 51%, Na 44%"}, {"frequency_cm-1": 176, "symmetry": "A1", "allowed_in": "Raman and infrared", "gruneisen_parameter": 0.59, "slope_cm-1_per_GPa": 3.0, "kinetic_energy_and_motion": "Na 63%, S 27%"}, {"frequency_cm-1": 184, "symmetry": "E2", "allowed_in": "Raman", "gruneisen_parameter": 1.38, "slope_cm-1_per_GPa": 7.4, "kinetic_energy_and_motion": "Na 68%, S 32%"}, {"frequency_cm-1": 185, "symmetry": "E1", "allowed_in": "Raman and infrared", "gruneisen_parameter": 1.51, "slope_cm-1_per_GPa": 8.1, "kinetic_energy_and_motion": "Na 77%, S 22%"}, {"frequency_cm-1": 189, "symmetry": "E1", "allowed_in": "Raman and infrared", "gruneisen_parameter": 0.94, "slope_cm-1_per_GPa": 5.1, "kinetic_energy_and_motion": "S 83%; bends CoS₄ groups"}, {"frequency_cm-1": 200, "symmetry": "B1", "allowed_in": "neither Raman nor infrared", "gruneisen_parameter": 1.16, "slope_cm-1_per_GPa": 6.7, "kinetic_energy_and_motion": "Na 76%, S 23%"}, {"frequency_cm-1": 207, "symmetry": "A1", "allowed_in": "Raman and infrared", "gruneisen_parameter": 1.24, "slope_cm-1_per_GPa": 7.4, "kinetic_energy_and_motion": "S 51%, Na 45%"}, {"frequency_cm-1": 207, "symmetry": "E2", "allowed_in": "Raman", "gruneisen_parameter": 1.53, "slope_cm-1_per_GPa": 9.2, "kinetic_energy_and_motion": "S 52%, Na 47%"}, {"frequency_cm-1": 208, "symmetry": "E1", "allowed_in": "Raman and infrared", "gruneisen_parameter": 1.52, "slope_cm-1_per_GPa": 9.2, "kinetic_energy_and_motion": "S 59%, Na 38%"}, {"frequency_cm-1": 218, "symmetry": "B1", "allowed_in": "neither Raman nor infrared", "gruneisen_parameter": 0.99, "slope_cm-1_per_GPa": 6.2, "kinetic_energy_and_motion": "Na 86%"}, {"frequency_cm-1": 218, "symmetry": "B1", "allowed_in": "neither Raman nor infrared", "gruneisen_parameter": 1.02, "slope_cm-1_per_GPa": 6.5, "kinetic_energy_and_motion": "S 56%, Na 37%"}, {"frequency_cm-1": 223, "symmetry": "E2", "allowed_in": "Raman", "gruneisen_parameter": 2.08, "slope_cm-1_per_GPa": 13.4, "kinetic_energy_and_motion": "Na 55%, S 40%"}, {"frequency_cm-1": 234, "symmetry": "E2", "allowed_in": "Raman", "gruneisen_parameter": 0.89, "slope_cm-1_per_GPa": 6.1, "kinetic_energy_and_motion": "S 51%, Na 35%"}, {"frequency_cm-1": 239, "symmetry": "A2", "allowed_in": "neither Raman nor infrared", "gruneisen_parameter": 2.39, "slope_cm-1_per_GPa": 16.5, "kinetic_energy_and_motion": "Na 72%, S 28%"}, {"frequency_cm-1": 242, "symmetry": "B2", "allowed_in": "neither Raman nor infrared", "gruneisen_parameter": 2.5, "slope_cm-1_per_GPa": 17.6, "kinetic_energy_and_motion": "Na 76%, S 24%"}, {"frequency_cm-1": 249, "symmetry": "E1", "allowed_in": "Raman and infrared", "gruneisen_parameter": 1.87, "slope_cm-1_per_GPa": 13.5, "kinetic_energy_and_motion": "Na 81%, S 17%"}, {"frequency_cm-1": 288, "symmetry": "E2", "allowed_in": "Raman", "gruneisen_parameter": 1.53, "slope_cm-1_per_GPa": 12.7, "kinetic_energy_and_motion": "S 67%, Co 25%; stretches Co–S antisymmetrically"}, {"frequency_cm-1": 293, "symmetry": "A1", "allowed_in": "Raman and infrared", "gruneisen_parameter": 1.2, "slope_cm-1_per_GPa": 10.2, "kinetic_energy_and_motion": "S 75%, Co 22%; stretches Co–S antisymmetrically"}, {"frequency_cm-1": 295, "symmetry": "B1", "allowed_in": "neither Raman nor infrared", "gruneisen_parameter": 1.14, "slope_cm-1_per_GPa": 9.7, "kinetic_energy_and_motion": "S 72%, Co 25%; stretches Co–S antisymmetrically"}, {"frequency_cm-1": 301, "symmetry": "E1", "allowed_in": "Raman and infrared", "gruneisen_parameter": 1.26, "slope_cm-1_per_GPa": 11.0, "kinetic_energy_and_motion": "S 65%, Co 28%; stretches Co–S antisymmetrically"}, {"frequency_cm-1": 301, "symmetry": "A1", "allowed_in": "Raman and infrared", "gruneisen_parameter": 0.98, "slope_cm-1_per_GPa": 8.5, "kinetic_energy_and_motion": "S 97%; stretches Co–S symmetrically"}, {"frequency_cm-1": 306, "symmetry": "B1", "allowed_in": "neither Raman nor infrared", "gruneisen_parameter": 0.98, "slope_cm-1_per_GPa": 8.7, "kinetic_energy_and_motion": "S 89%; stretches Co–S symmetrically"}], "bulk_modulus_GPa": 35, "percent_change_of_axes_for_1_percent_of_volume": {"a": 0.3, "c": 0.41}}, "ground_state": {"method": "r²SCAN", "program": "dft", "energy_above_hull_meV_per_atom": 0, "magnetic_order": "antiferromagnetic"}, "notes_on_the_results": {"notes": ["A separate calculation of its harmonic spectrum, by frozen waves, found no imaginary mode at its own wavevectors.", "The remaining notes are on the crystal's structure and ground state.", "Without a U, the gap in r²SCAN of a compound with moments on an open d shell can be several times too narrow."]}, "run_times": {"this_property": ["r²SCAN relaxation in a fixed cell, 6 runs (44 atoms, 48 k-points, spin-polarised): from 63 s (1 step) to 1.7 min (3 steps) on 16 vCPUs (AMD EPYC), summing to 9.0 min.", "r²SCAN finite-difference Γ-point phonons with their ground state, 3 runs (44 atoms, 16 k-points, spin-polarised): 26 to 33 min each on 16 vCPUs (Intel Xeon), summing to 86 min.", "Together these used 25 vCPU-hours."]}}